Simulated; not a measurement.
{"formula": "Cs2LiMnO4", "space_group": "Cmc2_1", "property": "Bader charges", "method": {"name": "r²SCAN+U (U = 1.7 eV on Mn), with Bader's analysis of the density", "program": "our DFT code", "known_error": "In our tests on over 100 crystals, our DFT code's and VASP's mean charges of an element differed by 0.01 e in the median, and by about 0.3 e at most, in perchlorates, where our DFT code's match a calculation with all the electrons."}, "notes": ["A Bader charge is not an oxidation state: in a salt it's usually smaller, and in an alloy it also counts how the atoms share the space.", "Our own script averages the atoms' charges, and gives any maximum of the density on a bond between two like atoms of a non-metal or metalloid to those atoms.", "The remaining notes are on the crystal's structure and ground state.", "In our tests on oxides, the gap in r²SCAN with a U missed measured ones by 0.5 eV on average, and was about as often too wide as too narrow.", "r²SCAN+U can choose the wrong magnetic order, or give one to a crystal that really has none."], "caution": "The crystal's structure or ground state is in some doubt; see the notes after the results.", "values": {"mean_charges_e": {"Cs": 0.86, "Li": 0.89, "Mn": 1.94, "O": -1.14}, "mean_basin_volumes_Å3": {"Cs": 33.8, "Li": 3.0, "Mn": 7.8, "O": 17.5}}, "structure": {"cell": {"a": 5.985, "b": 12.121, "c": 8.179}, "sites": [["Cs", "4a", 0, 0.0707, 0], ["Cs", "4a", 0, 0.3934, 0.1406], ["Li", "4a", 0, 0.2079, 0.4192], ["Mn", "4a", 0, 0.3017, 0.7005], ["O", "4a", 0, 0.1647, 0.6525], ["O", "4a", 0, 0.3611, 0.5121], ["O", "8b", 0.2339, 0.3366, 0.8036]], "relaxed_in": "r²SCAN+U (U = 1.7 eV on Mn)", "starting_structure": "a calculated one from the Materials Project"}, "ground_state": {"method": "r²SCAN+U", "program": "our DFT code", "energy_above_hull_meV_per_atom": 0, "magnetic_order": "antiferromagnetic", "kind_of_order_is_decided_in_this_method": false}, "notes_on_the_results": {"notes": ["The remaining notes are on the crystal's structure and ground state.", "The magnetic order is undecided, since the lowest states are too close to rank with confidence.", "The gap depends on the order: in r²SCAN+U and on the same k-points, another state, with a net moment of 2.0 μB per formula unit, has a gap that is 0.06 eV narrower."]}, "run_times": {"this_property": ["Our DFT code, r²SCAN+U single point with Bader charges (16 atoms, 160 k-points, spin-polarised): 48 s on 16 vCPUs (AMD EPYC)."]}}